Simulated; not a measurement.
{"formula": "AlTa2Te4", "space_group": "P2_1/c", "property": "relaxed structure and formation energy", "method": {"name": "r²SCAN+rVV10", "program": "dft", "known_error": "On layered crystals in our tests, it missed measured formation enthalpies by 0.08 eV per atom and volumes by 1.9% on average. Its competing phases and elements may have used any of our builds. Put on one zero, their energies agreed within 0.13 meV per atom in nine of ten, but about one magnetic run in fifty ended in another state."}, "notes": ["A learned potential took the relaxation's first steps, and DFT finished it. No distortion of lower symmetry was looked for, except any that an order of spins or orbitals brings, so the crystal may be unstable against one.", "The values with spin–orbit coupling rest on a further run, with no atom moved. All the others leave it out.", "The hull is built from a list of measured and predicted phases of these elements, in the same method. Most of those were relaxed by a learned potential and then loosely by DFT, which in a few left the potential's cell as it was.", "In our tests the cohesive energies of 22 transition metals missed by 0.4 eV per atom on average, and a compound carries its elements' errors in proportion.", "The states at the Fermi level are averaged over about 0.1 eV.", "A label such as Ta1 counts that element's sites, in the structure's order.", "The formation energy is relative to fcc Al, bcc Ta and trigonal Te.", "Our list of phases has no other structure of this formula, so none was compared."], "values": {"formation_energy_eV_per_atom": -0.47, "energy_above_hull_meV_per_atom": 0, "cohesive_energy_eV_per_atom": 4.82, "band_gap_eV": 0.0, "states_at_fermi_level_per_eV_per_atom": 0.41, "unenhanced_sommerfeld_coefficient_mJ_per_K2_per_mol_of_atoms": 0.98, "density_g_per_cm3": 8.07, "volume_Å3_per_atom": 26.44, "magnetic_order": "none", "formation_energy_with_spin_orbit_eV_per_atom": -0.463, "band_gap_with_spin_orbit_eV": 0.0, "states_at_fermi_level_with_spin_orbit_per_eV_per_atom": 0.41, "dimensions_of_bonding": 2, "is_polar": false, "nearest_neighbours_Å": {"Al–Te": 2.72, "Ta–Te": 2.81}, "neighbours": {"Al": "4 Te (1 at 2.72 and 3 at 2.73 Å) and 4 Ta (2 at 2.83 and 2 at 2.88 Å)", "Ta1 and Ta2": "6 Te at 2.81 to 2.98 Å, 2 Al at 2.83 to 2.88 Å and 3 Ta (1 at 2.91 and 2 at 3.54 to 3.55 Å) [TaTe₆ trigonal prism]", "Te1, Te2, Te3 and Te4": "1 Al at 2.72 to 2.73 Å and 3 Ta at 2.81 to 2.98 Å"}, "lowest_mixture_of_other_formulas": [{"formula": "AlTa3Te6", "space_group": "Pnma", "share_of_atoms": 0.68, "formation_energy_eV_per_atom": -0.45, "structure_is_by_analogy": true}, {"formula": "AlTa4Te4", "space_group": "Pbam", "share_of_atoms": 0.184, "formation_energy_eV_per_atom": -0.402, "structure_is_by_analogy": true}, {"formula": "Al2Te3", "space_group": "P2_1/c", "share_of_atoms": 0.136, "formation_energy_eV_per_atom": -0.526, "structure_is_from": "the Materials Project"}], "energy_above_that_mixture_meV_per_atom": -19}, "structure": {"cell": {"a": 6.464, "b": 8.104, "c": 14.854, "beta": 107.92}, "sites": [["Al", "4e", 0.25, 0.1243, 0.2506], ["Ta", "4e", 0.148, 0.0359, 0.7495], ["Ta", "4e", 0.3526, 0.7154, 0.7504], ["Te", "4e", 0.0631, 0.2374, 0.3801], ["Te", "4e", 0.1199, 0.7348, 0.38], ["Te", "4e", 0.38, 0.5134, 0.1194], ["Te", "4e", 0.4361, 0.0124, 0.1204]], "relaxed_in": "r²SCAN+rVV10", "before_relaxation": {"source": "a guess, made by putting other elements into another crystal's structure, and relaxing or resizing it with learned potentials", "space_group": "P2_1/c", "cell": {"a": 6.501, "b": 8.168, "c": 15.605, "beta": 106.84}, "sites": [["Al", "4e", 0.2497, 0.1248, 0.2495], ["Ta", "4e", 0.1448, 0.0358, 0.75], ["Ta", "4e", 0.3552, 0.7146, 0.7499], ["Te", "4e", 0.0564, 0.2355, 0.3734], ["Te", "4e", 0.1161, 0.7362, 0.3735], ["Te", "4e", 0.3845, 0.5141, 0.1268], ["Te", "4e", 0.4441, 0.0135, 0.1263]]}}, "notes_on_the_results": {"notes": ["Through its 4 Te, Al shares edges with 6 Ta. Through its 6 Te, each Ta shares a face with 1 Ta, and edges with 3 Al and 4 Ta.", "The strongest bonds, judged by their lengths, form layers, and the shortest contact between those is Te–Te at 3.92 Å.", "No lower state came from starting with parallel or opposed spins. The first, coarse run had moments, which died in the relaxation.", "Its Fermi level lies about 0.7 eV below a gap of about 0.5 eV, with 4 holes between them for every 28 atoms."]}, "run_times": {"relaxation_and_ground_state": ["The learned potential PET-MAD, first guess at the structure, which DFT may not use (28 atoms): 17 s on 4 vCPUs (AMD EPYC).", "r²SCAN+rVV10 single point, 10 runs: from 12 s (28 atoms, 48 k-points, light settings) to 69 s (28 atoms, 48 k-points, spin-polarised, light settings) on 16 vCPUs, summing to 6.1 min.", "r²SCAN+rVV10 relaxation, 3 runs (28 atoms): from 44 s (120 k-points, 2 steps) to 2.6 min (60 k-points, spin-polarised, 8 steps) on 16 vCPUs (AMD EPYC), summing to 5.5 min.", "r²SCAN+rVV10 single point with band energies (28 atoms, 72 k-points, bands at 110 k-points): 72 s on 16 vCPUs (AMD EPYC).", "r²SCAN+rVV10 single point with density of states (28 atoms, 30 k-points, 240-point k-mesh for the density of states): 44 s on 16 vCPUs (AMD EPYC).", "r²SCAN+rVV10+SOC single point with density of states (28 atoms, 30 k-points, 240-point k-mesh for the density of states): 2.1 min on 16 vCPUs (AMD EPYC).", "Together these used 4.2 vCPU-hours."]}}